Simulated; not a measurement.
{"formula": "SrSeO3", "space_group": "P2_1/c", "property": "electronic permittivity and Born charges", "method": {"name": "HSE06 perturbation theory, with the ions held, on the structure from r²SCAN", "program": "dft", "known_error": "In our tests of HSE06 on 19 crystals without moments, the electronic permittivity was typically 2% from the measured one, and at worst 35% too low."}, "notes": ["The indices and the reflectance, at normal incidence, hold well below the gap and above the vibrations, and the polarisability is by Clausius and Mossotti's relation. A single permittivity is a mean over directions, and the single index and the reflectance follow from the mean electronic permittivity. The principal indices are listed lowest first, and the birefringence is their spread.", "Tensors have x along a and y in the plane of a and b, and a Born tensor is that of the atom at its site's listed position, with a row for each direction of the field. An element's sites are numbered in the structure's order.", "The structure's stability wasn't tested in HSE06.", "The remaining notes are on the crystal's structure and ground state.", "The gap in r²SCAN is typically 20 to 30% too narrow, by our tests."], "values": {"electronic_permittivity": 3.0, "refractive_index": 1.73, "principal_refractive_indices": [1.667, 1.744, 1.781], "birefringence": 0.114, "reflectance_below_the_gap": 0.072, "electronic_polarisability_Å3_per_formula_unit": 7.64, "electronic_permittivity_tensor": [[2.79, 0, -0.06], [0, 3.04, 0], [-0.06, 0, 3.16]], "born_charges_e": [{"site": "Sr", "mean": 2.6, "tensor": [[2.43, -0.21, 0.05], [-0.15, 2.72, 0.09], [0.07, 0.26, 2.65]]}, {"site": "Se", "mean": 2.5, "tensor": [[1.83, -0.36, -0.33], [-0.37, 2.6, -0.16], [-0.32, -0.19, 3.07]]}, {"site": "O1", "mean": -1.72, "tensor": [[-1.73, -0.33, -0.18], [-0.75, -1.9, -0.55], [-0.34, -0.34, -1.53]]}, {"site": "O2", "mean": -1.66, "tensor": [[-1.07, -0.32, 0.13], [0.1, -2.15, 0.67], [-0.23, 0.69, -1.77]]}, {"site": "O3", "mean": -1.72, "tensor": [[-1.46, -0.24, 0.32], [-0.32, -1.27, 0.27], [0.82, 0.58, -2.42]]}]}, "structure": {"cell": {"a": 6.674, "b": 7.106, "c": 8.47, "beta": 127.18}, "sites": [["Sr", "4e", 0.1515, 0.136, 0.3747], ["Se", "4e", 0.3524, 0.665, 0.5994], ["O", "4e", 0.0964, 0.6873, 0.984], ["O", "4e", 0.2206, 0.0195, 0.9421], ["O", "4e", 0.3869, 0.5929, 0.8055]], "relaxed_in": "r²SCAN", "starting_structure": "a calculated one from the Alexandria database"}, "ground_state": {"method": "r²SCAN", "program": "dft", "energy_above_hull_meV_per_atom": 5, "magnetic_order": "none"}, "notes_on_the_results": {"notes": ["The remaining notes are on the crystal's structure and ground state.", "The crystal lies 5 meV per atom above another structure of this formula, a measured one (COD 2213989) in space group P2_1/m."]}, "run_times": {"this_property": ["HSE06 single point (20 atoms, 8 k-points): 19 s on 16 vCPUs (Intel Xeon).", "HSE06 DFPT permittivity and Born charges with their ground state (20 atoms, 8 k-points, further k-points of its own for the field's response): 1.8 min on 16 vCPUs (Intel Xeon).", "Together these used 33 vCPU-minutes."]}}